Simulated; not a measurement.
{"formula": "HgGaAlTe4", "space_group": "I-4", "property": "orbital make-up of the electronic states", "method": {"name": "r²SCAN+rVV10, with Löwdin's projections of the states", "program": "our DFT code", "known_error": "In our tests on 61 crystals, our DFT code and VASP agreed within 0.05 eV on a centre and 1 point on a share nine times in ten, but another choice of orbitals often changes a share by 10 to 60% of itself, and typically moves a centre by 0.1 eV, or by 0.3 for an early metal's d and 0.7 for a metal's p."}, "notes": ["Our DFT code projects the states on free atoms' orbitals, made orthogonal by Löwdin's method, and our own script averages over energy, so counts and shares are approximate.", "A shell's centre is the mean energy of the middle 80% of its filled states, over all its element's atoms, and its marks are the means around their 10% and 90% points. Its count includes its share of the bonds, so a formally empty shell has one too.", "Energies are from the valence-band top, and states are counted down to −17 eV. A shell may have gaps between its marks, so its centre is a mean and needn't be a level. Weight in a distant band can pull a mark far out, and the centre too.", "The shares of the highest filled and the lowest empty state are means over any states that are degenerate with them. Those within 0.3 eV can differ, since a flatter band nearby can outweigh that state.", "These states are calculated without spin–orbit coupling, which would split Hg 5d and Te 5p.", "The remaining notes are on the crystal's structure and ground state.", "The gap in r²SCAN+rVV10 is typically 20 to 30% too narrow, by our tests.", "With spin–orbit coupling a gap in r²SCAN+rVV10 is usually too narrow, so it needn't be nearer the real one than the gap without."], "caution": "Some of these results are doubtful; see the notes after them.", "values": {"filled_shells": {"Hg 5d": {"electrons_per_atom": 10.0, "centre_eV": -6.76, "lower_mark_eV": -7.0, "upper_mark_eV": -6.1}, "Ga 4s": {"electrons_per_atom": 1.2, "centre_eV": -6.9, "lower_mark_eV": -11.7, "upper_mark_eV": -4.2}, "Ga 4p": {"electrons_per_atom": 1.9, "centre_eV": null, "lower_mark_eV": null, "upper_mark_eV": -1.4}, "Al 3p": {"electrons_per_atom": 1.9, "centre_eV": null, "lower_mark_eV": null, "upper_mark_eV": -1.3}, "Te 5s": {"electrons_per_atom": 1.7, "centre_eV": -10.84, "lower_mark_eV": -11.8, "upper_mark_eV": -6.2}, "Te 5p": {"electrons_per_atom": 4.4, "centre_eV": -2.23, "lower_mark_eV": -5.4, "upper_mark_eV": -0.5}}, "shares_within_0.3_eV_of_the_valence_band_top_percent": {"Te 5p": 90, "Al 3p": 2, "Hg 5d": 2, "Te 5s": 1, "Ga 4p": 1, "the rest": 3}, "shares_within_0.3_eV_of_the_conduction_band_bottom_percent": {"Te 5p": 38, "Ga 4s": 9, "Te 5s": 5, "Al 3p": 5, "Ga 4p": 2, "the rest": 41}, "shares_of_the_highest_filled_state_percent": {"Te 5p": 92, "Hg 5d": 2, "Te 5s": 1, "Al 3p": 1, "Ga 4p": 1, "the rest": 3}, "shares_of_the_lowest_empty_state_percent": {"Te 5p": 30, "Te 5s": 14, "Ga 4s": 1, "the rest": 56}}, "structure": {"cell": {"a": 6.158, "c": 11.827}, "sites": [["Hg", "2a", 0, 0, 0], ["Ga", "2c", 0, 0.5, 0.25], ["Al", "2b", 0, 0, 0.5], ["Te", "8g", 0.2237, 0.2477, 0.6384]], "relaxed_in": "r²SCAN+rVV10", "starting_structure": "a calculated one from the Open Quantum Materials Database"}, "ground_state": {"method": "r²SCAN+rVV10", "program": "our DFT code", "energy_above_hull_meV_per_atom": 2, "magnetic_order": "none"}, "notes_on_the_results": {"notes": ["Part of Ga 4p lies far down, among the s bands, which pull its lower mark down to −11.1 eV, and can pull its centre too, which comes out at −4.57 eV, so neither is given as a value.", "Part of Al 3p lies far down, among the s bands, which pull its lower mark down to −11.1 eV, and can pull its centre too, which comes out at −4.73 eV, so neither is given as a value.", "The rest of the states lies in shells that aren't named, such as most elements' outer s, or in no orbital, as between the atoms. At the conduction-band bottom it is so large that the named shells are a poor description. Most metals' empty p shells aren't projected on, so their neighbours' counts and shares take in part of that weight."]}, "run_times": {"this_property": ["Our DFT code, r²SCAN+rVV10 single point with density of states (7 atoms, 5×5×5 k-mesh, 10×10×10 k-mesh for the density of states): 29 s on 16 vCPUs (Intel Xeon)."]}}